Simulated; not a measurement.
{"molecule": "MnCp(C2H4)(CO)2", "what": "The cross section and rate for the ionisation of dicarbonyl(cyclopentadienyl)(ethylene)manganese by electrons, with its polarisability, in the gas", "formula": "C9H9MnO2", "ligands": {"Cp": "cyclopentadienyl", "C2H4": "ethylene", "CO": "carbonyl"}, "about": "Each species is calculated as one molecule in vacuum, in its lowest form found. Molecules are chosen to fill series, and some have never been made.", "series": ["The ions of MnCp(CO)2L (L neutral), in the gas"], "method": {"structure": "The lowest form found of the neutral, a singlet, from starts that the learned potential OrbMol-v2 proposed. It was relaxed in ωB97X-D3(BJ), in PySCF.", "cross_section": "The binary-encounter-Bethe (BEB) model of Kim and Rudd (Phys. Rev. A 50, 3954), a formula with no fitted constant, on the binding and kinetic energies of Hartree–Fock orbitals from PySCF 2.15.1. Those are in def2-TZVP. The level with the largest share (65%) of the orbital that ωB97X-D3(BJ)'s ion lacks is moved to ωB97M-V's vertical ionisation energy, as is any that lies above that, and the others keep Hartree–Fock's energies, which are often too deep. The rates depend strongly on those levels, so they're rougher than the peak. It's the total over all the ions that a collision gives, but leaves out excitation followed by autoionisation. Orbitals of like energies are listed together. Atoms beyond Ne have that basis uncontracted, and SBKJC core potentials, after Huo and Kim (Chem. Phys. Lett. 319, 576). Ionisation from those cores is left out.", "on_G₀W₀'s_levels": "The same sum, on ωB97X-D3(BJ)'s orbitals in that basis, with their binding energies from PySCF's G₀W₀ (density-fitted, by analytic continuation), and with no level moved. Each estimates a band of the photoelectron spectrum, without spin–orbit coupling, though beyond about 20 eV a real band often breaks up into satellites. Levels that DFT puts deeper than 40 eV only keep DFT's energies, and are marked so. A level's make-up is Löwdin's, in the free atoms' orbitals.", "dipole_and_polarisability": "ωB97M-V without its VV10 term, in PySCF, with all electrons in x2c-TZVPPall and diffuse functions. The polarisability is the electronic part alone, from the dipole in small static fields."}, "checks_against_measurements": ["On 1 measured peak cross section of a transition metal's compound, BEB on Hartree–Fock's levels is off by 0.30 Å² (2.0%), but that is too few to judge. BEB on G₀W₀'s levels is off by 9.7%.", "The rates, and the cross sections away from the peak, aren't checked.", "On 23 measured first photoelectron bands of transition metals' compounds (mostly closed shells), G₀W₀ is off by a mean of 0.25 eV (2.6%) and at most 0.7 eV, which passes the limit of 5% that was set beforehand. Their deeper levels aren't checked.", "On 16 measured polarisabilities (of hydrides, halides, three metallocenes and OsO4), ωB97M-V is off by a mean of 0.31 Å³ (3.6%), which passes the limit of 6% that was set beforehand, as do its trends. It had no case like this one, so this counts as unchecked."], "vertical_ionisation_energy_eV": {"ωB97M-V": 7.31, "PBE0-D3(BJ)": 7.25, "r²SCAN-D4": 7.37, "B2GP-PLYP-D3(BJ)": 7.88}, "Hartree–Fock_orbitals_[binding_eV,kinetic_eV,electrons]": [[8.7, 68.9, 2], [9.2, 42.5, 2], [10.0, 68.7, 2], [10.7, 122.1, 2], [11.0, 37.1, 2], [11.8, 135.2, 2, "moved to the ionisation energy"], [13.7, 31.1, 2], [14.3, 41.2, 2], [14.5, 36.7, 4], [15.3, 34.9, 4], [16.0, 34.2, 2], [16.2, 57.1, 2], [16.8, 43.2, 2], [17.0, 53.2, 4], [17.3, 50.7, 2], [17.7, 37.1, 2], [18.4, 48.2, 2], [19.6, 28.9, 2], [20.3, 36.8, 4], [21.4, 65.3, 2], [22.0, 63.5, 2], [22.2, 37.7, 2], [26.4, 41.4, 4], [28.2, 38.5, 2], [32.2, 38.5, 2], [40.5, 77.1, 4], [67.1, 93.3, 6], [104.9, 51.0, 2], [306.6, 436.0, 18], [561.6, 794.4, 4]], "BEB_cross_section_Å²": {"8 eV": 0.0597, "10 eV": 0.491, "12 eV": 1.47, "15 eV": 3.15, "20 eV": 7.27, "30 eV": 14.7, "50 eV": 21.6, "70 eV": 23.6, "100 eV": 23.8, "200 eV": 19.8, "500 eV": 12.2, "1000 eV": 7.53}, "its_peak": {"eV": 85, "Å²": 23.9}, "BEB_rate_coefficient_for_Maxwellian_electrons_m³_per_s": {"kT = 2 eV": {"value": 7.6e-16, "with_the_methods'_highest_and_lowest_ionisation_energies": [6.9e-16, 7.7e-16]}, "kT = 3 eV": {"value": 5e-15, "with_the_methods'_highest_and_lowest_ionisation_energies": [4.7e-15, 5e-15]}, "kT = 5 eV": {"value": 2.9e-14, "with_the_methods'_highest_and_lowest_ionisation_energies": [2.8e-14, 2.9e-14]}, "kT = 10 eV": {"value": 1.5e-13, "with_the_methods'_highest_and_lowest_ionisation_energies": [1.5e-13, 1.5e-13]}}, "on_G₀W₀'s_levels": {"G₀W₀_levels_[binding_eV,kinetic_eV,electrons,make-up]": [[7.6, 123.1, 4, "72% Mn 3d"], [7.7, 93.2, 2, "53% Mn 3d, 38% C 2p"], [9.5, 52.9, 4, "74% C 2p, 20% Mn 3d"], [10.3, 44.6, 2, "78% C 2p"], [12.6, 32.2, 2, "50% C 2p, 43% H 1s"], [12.9, 40.2, 2, "73% C 2p"], [13.5, 37.5, 4, "76% C 2p"], [13.9, 46.2, 2, "52% C 2p"], [14.2, 54.1, 2, "38% C 2p, 24% O 2p"], [14.3, 36.0, 4, "67% C 2p, 24% H 1s"], [15.0, 54.0, 4, "60% O 2p, 31% C 2p"], [15.1, 48.2, 4, "50% O 2p, 40% C 2p"], [15.5, 47.9, 2, "40% C 2p, 34% O 2p"], [16.0, 34.2, 2, "56% C 2p"], [17.9, 28.0, 2, "55% C 2p, 28% H 1s"], [17.9, 65.5, 2, "46% O 2p"], [18.4, 41.1, 4, "43% C 2p, 25% C 2s"], [18.5, 57.9, 2, "29% O 2p, 27% C 2s"], [19.4, 35.3, 2, "35% C 2s, 33% H 1s"], [22.9, 42.6, 4, "55% C 2s, 30% C 2p"], [24.0, 39.3, 2, "63% C 2s, 21% H 1s"], [27.4, 39.3, 2, "62% C 2s, 25% C 2p"], [33.8, 78.1, 4, "57% O 2s"], [57.8, 92.9, 6, "98% Mn 3p", "DFT's"], [90.4, 50.7, 2, "94% Mn 3s", "DFT's"], [280.6, 435.4, 18, "99% C 1s", "DFT's"], [524.5, 793.7, 4, "100% O 1s", "DFT's"]], "BEB_cross_section_Å²": {"8 eV": 0.0917, "10 eV": 0.779, "12 eV": 1.95, "15 eV": 4.21, "20 eV": 9.7, "30 eV": 18.3, "50 eV": 25.7, "70 eV": 27.8, "100 eV": 27.6, "200 eV": 22.8, "500 eV": 13.9, "1000 eV": 8.54}, "its_peak": {"eV": 82, "Å²": 28.0}, "BEB_rate_coefficient_for_Maxwellian_electrons_m³_per_s": {"kT = 2 eV": 1.1e-15, "kT = 3 eV": 6.8e-15, "kT = 5 eV": 3.8e-14, "kT = 10 eV": 1.9e-13}, "agreement": "Its first level, at 7.60 eV, is 4% above ωB97M-V's vertical ionisation energy. Its peak is 17% above that on Hartree–Fock's levels, and its rate at kT = 3 eV is 36% above theirs."}, "in_ωB97M-V": {"dipole_moment_D": 2.37, "mean_polarisability_Å³": 19.3}, "atoms_in_ωB97X-D3(BJ)_Å": "Mn 0.000 0.000 0.000; C -1.980 0.268 -0.836; C -1.811 1.090 0.309; C -1.543 0.247 1.429; C -1.556 -1.102 0.962; C -1.822 -1.087 -0.432; H -2.194 0.616 -1.845; H -1.875 2.177 0.328; H -1.380 0.572 2.455; H -1.391 -1.991 1.570; H -1.892 -1.962 -1.077; C 0.998 -1.078 -1.534; C 0.839 0.254 -1.934; H 1.994 -1.446 -1.273; H 0.322 -1.851 -1.906; H 0.038 0.531 -2.623; H 1.714 0.908 -1.981; C 0.894 1.523 0.267; O 1.422 2.527 0.452; C 1.175 -0.906 0.994; O 1.888 -1.512 1.662", "run_times": ["ωB97X-D3(BJ) relaxations of a neutral species, with its vibrations, and its single points in four functionals and with spin–orbit coupling, and its ions at that structure, its Hartree–Fock orbitals and its dipole in small fields, in PySCF (21 atoms): 1,106 s on 16 vCPUs (AMD EPYC).", "ωB97X-D3(BJ) single points of a neutral and its cation, with the neutral's Hartree–Fock orbitals and G0W0 levels, in PySCF (21 atoms): 361 s on 16 vCPUs (AMD EPYC)."]}